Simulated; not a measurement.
{"formula": "Rh3CuGa2", "space_group": "P-3m1", "property": "relaxed structure and formation energy", "method": {"name": "r²SCAN", "program": "dft", "known_error": "On alloys and other crystals with few anions or none in our tests, it missed measured formation enthalpies by 0.05 eV per atom and volumes by 1.5% on average. Its competing phases and elements may have used any of our builds. Put on one zero, their energies agreed within 0.13 meV per atom in nine of ten, but about one magnetic run in fifty ended in another state."}, "notes": ["A learned potential took the relaxation's first steps, and DFT finished it. No distortion of lower symmetry was looked for, except any that an order of spins or orbitals brings, so the crystal may be unstable against one.", "The hull is built from a list of measured and predicted phases of these elements, in the same method. Most of those were relaxed by a learned potential and then loosely by DFT, which in a few left the potential's cell as it was.", "In our tests the cohesive energies of 22 transition metals missed by 0.4 eV per atom on average, and a compound carries its elements' errors in proportion.", "The states at the Fermi level are averaged over about 0.1 eV.", "A label such as Rh1 counts that element's sites, in the structure's order.", "The formation energy is relative to fcc Rh, fcc Cu and α-Ga.", "Our list of phases has no other structure of this formula, so none was compared."], "values": {"formation_energy_eV_per_atom": -0.564, "energy_above_hull_meV_per_atom": 0, "cohesive_energy_eV_per_atom": 4.88, "band_gap_eV": 0.0, "states_at_fermi_level_per_eV_per_atom": 0.44, "unenhanced_sommerfeld_coefficient_mJ_per_K2_per_mol_of_atoms": 1.04, "density_g_per_cm3": 10.73, "volume_Å3_per_atom": 13.2, "magnetic_order": "none", "dimensions_of_bonding": 3, "is_polar": false, "nearest_neighbours_Å": {"Rh–Ga": 2.53, "Rh–Cu": 2.59}, "neighbours": {"Rh1": "2 Cu at 2.59 Å, 6 Ga at 2.61 Å and 6 Rh at 2.95 Å", "Rh2": "5 Ga (3 at 2.53, 1 at 2.55 and 1 at 2.62 Å), 3 Cu at 2.59 Å and 6 Rh (3 at 2.95 and 3 at 3.04 Å)", "Cu": "8 Rh at 2.59 Å and 6 Ga at 2.93 Å", "Ga": "8 Rh at 2.53 to 2.62 Å and 3 Cu at 2.93 Å"}, "shortest_distances_of_other_pairs_Å": {"Ga–Ga": 3.09}, "lowest_mixture_of_other_formulas": [{"formula": "Rh4CuGa3", "space_group": "R-3m", "share_of_atoms": 0.889, "formation_energy_eV_per_atom": -0.626, "structure_is_by_analogy": true}, {"formula": "Cu", "share_of_atoms": 0.056}, {"formula": "Rh", "share_of_atoms": 0.056}], "energy_above_that_mixture_meV_per_atom": -7}, "structure": {"cell": {"a": 4.203, "c": 5.177}, "sites": [["Rh", "1a", 0, 0, 0], ["Rh", "2d", "1/3", "2/3", 0.3228], ["Cu", "1b", 0, 0, 0.5], ["Ga", "2d", "1/3", "2/3", 0.8158]], "relaxed_in": "r²SCAN", "before_relaxation": {"source": "a guess, made by putting other elements into another crystal's structure, and relaxing or resizing it with learned potentials", "space_group": "P-3m1", "cell": {"a": 4.206, "c": 5.173}, "sites": [["Rh", "1a", 0, 0, 0], ["Rh", "2d", "1/3", "2/3", 0.3183], ["Cu", "1b", 0, 0, 0.5], ["Ga", "2d", "1/3", "2/3", 0.812]]}}, "notes_on_the_results": {"notes": ["The relaxed crystal is itself among the listed phases, one built by analogy with a form of TmRh₃Ga₂.", "No lower state came from starting with parallel spins."]}, "run_times": {"relaxation_and_ground_state": ["The learned potential PET-MAD, first guess at the structure, which DFT may not use (6 atoms): 7 s on 4 vCPUs (Intel Xeon).", "r²SCAN single point, 5 runs (6 atoms): from 7 s (525 k-points, light settings) to 12 s (1,152 k-points) on 4 vCPUs (AMD EPYC), summing to 47 s.", "r²SCAN relaxation (6 atoms, 525 k-points, 5 steps): 12 s on 4 vCPUs (AMD EPYC).", "r²SCAN single point with band energies (6 atoms, 800 k-points, bands at 330 k-points): 16 s on 4 vCPUs (AMD EPYC).", "Together these used 5.5 vCPU-minutes."]}}